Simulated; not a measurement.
{"formula": "CoRu5Ir6", "space_group": "Immm", "property": "Mössbauer parameters", "of": {"nucleus": "193Ir"}, "method": {"name": "r²SCAN", "program": "dft", "known_error": "These runs use the DFT code's usual PAW data, as the ground state did."}, "notes": ["The hyperfine field rests on the calculated magnetic order, leaves out its orbital and dipolar parts, which can be as large, and isn't given as a value. It has hardly been tested at this nucleus, and may be several times off.", "Spin–orbit coupling is left out, which can move the gradients at and beside Ir. In our tests it moved some heavy elements' by next to nothing, and Bi's in Bi₂Se₃ by over half.", "The gradients are those of the magnetic state, whose order, uneven filling of the orbitals or slight distortion can give a site a gradient or an asymmetry that the structure's symmetry forbids.", "Where the asymmetry is near 1, the signs and Vzz's axis say little.", "The remaining notes are on the crystal's structure and ground state.", "r²SCAN puts the magnetic metals Cr, Fe and Co too low in energy beside many of their compounds, so one that has been made can seem unstable, most of all where that element is among its competing phases.", "r²SCAN can give a metal moments that are too large, or that the real one lacks, and can choose the wrong order."], "values": {"sites": {"Ir1": {"isomer_shift_mm_per_s": 0.71, "quadrupole_splitting_mm_per_s": -0.64, "Vzz_1e21_V_per_m2": -4.04, "asymmetry": 0.44, "Vzz_axis": "along c", "contact_hyperfine_field_T": null}, "Ir2": {"isomer_shift_mm_per_s": 0.82, "quadrupole_splitting_mm_per_s": -0.35, "Vzz_1e21_V_per_m2": -2.02, "asymmetry": 0.84, "Vzz_axis": "along a", "contact_hyperfine_field_T": null}}, "mean_isomer_shift_mm_per_s": 0.78}, "structure": {"cell": {"a": 3.793, "b": 7.605, "c": 11.389}, "sites": [["Co", "2a", 0, 0, 0], ["Ru", "2d", 0.5, 0, 0.5], ["Ru", "4i", 0, 0, 0.3305], ["Ru", "4j", 0.5, 0, 0.1669], ["Ir", "4h", 0, 0.2501, 0.5], ["Ir", "8l", 0, 0.2498, 0.1663]], "relaxed_in": "r²SCAN", "starting_structure": "a calculated one from the Alexandria database"}, "ground_state": {"method": "r²SCAN", "program": "dft", "energy_above_hull_meV_per_atom": 40, "magnetic_order": "antiferromagnetic"}, "notes_on_the_results": {"notes": ["The parameters are for atoms at rest. Velocities are for the γ ray of 73 keV. The splitting has the sign of eQVzz, for the ground level's tabulated quadrupole moment Q of +751 mb (Stone, IAEA, INDC(NDS)-0833, 2021). A site's number counts its element's sites in the structure's order.", "At Ir1 the calculation gives a contact hyperfine field of size 11.9 T.", "At Ir2 the calculation gives a contact hyperfine field of size 8.1 T.", "By Löwdin's projections in the DFT code, Ir1's d orbitals hold 7.85 electrons, and dxy + dx²−y² − (dxz + dyz)/2 − dz² is +0.03, with z along the axis of Vzz; Ir2's d orbitals hold 7.83 electrons, and dxy + dx²−y² − (dxz + dyz)/2 − dz² is +0.02, with z along the axis of Vzz. These counts move charge from anions to cations, so they compare only between sites with like neighbours, and to about 0.03 electron. A positive imbalance makes Vzz more positive, but uneven p orbitals, which aren't counted, often outweigh it.", "The isomer shift is against Ir metal, from the density at the nucleus by a straight line that is fitted to the measured shifts of 7 sites. So few sites make the known error itself unsure, and five of them are complex ions, which we calculated in salts of our own choice."]}, "run_times": {"this_property": ["r²SCAN single point with electric field gradients (24 atoms, 576 k-points, spin-polarised): 4.1 min on 16 vCPUs (Intel Xeon).", "r²SCAN single point with electric field gradients on a coarser k-mesh as a check (24 atoms, 270 k-points, spin-polarised): 2.0 min on 16 vCPUs (Intel Xeon).", "r²SCAN single point (24 atoms, 270 k-points, spin-polarised): 69 s on 16 vCPUs (AMD EPYC).", "Together these used 1.9 vCPU-hours."]}}